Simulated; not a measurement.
{"formula": "C3H11AlOSi", "space_group": "C2/c", "property": "lattice thermal conductivity", "of": {"temperature_K": 600}, "method": {"name": "the phonons' Boltzmann equation by relaxation times, with three-phonon and isotope scattering, and wave-like tunnelling between branches, on forces from r²SCAN+rVV10", "program": "The DFT code and phono3py 4.13, with our own scripts for the force constants", "known_error": "In our tests near 300 K, some in PBEsol, crystals that were too anharmonic for this method or had imaginary modes came out at 0.3 to 4 times the measured value."}, "notes": ["Hydrogen's zero-point motion is large, and its effect on the force constants is left out. An element's sites are numbered in the order in which the structure lists them.", "Wavevectors q are in the reciprocal axes of the conventional cell.", "The remaining notes are on the crystal's structure and ground state.", "The gap in r²SCAN+rVV10 is typically 20 to 30% too narrow, by our tests."], "caution": "Some of these results are doubtful; see the notes after them.", "structure": {"cell": {"a": 19.071, "b": 7.558, "c": 9.619, "beta": 99.14}, "sites": [["Al", "8f", 0.0052, 0.1253, 0.1105], ["H", "8f", 0.0331, 0.3202, 0.0927], ["H", "8f", 0.0587, 0.1064, 0.291], ["H", "8f", 0.0707, 0.3642, 0.7894], ["H", "8f", 0.1038, 0.1744, 0.8856], ["H", "8f", 0.1127, 0.4463, 0.5078], ["H", "8f", 0.1621, 0.3438, 0.8519], ["H", "8f", 0.155, 0.2901, 0.4124], ["H", "8f", 0.1842, 0.1157, 0.2344], ["H", "8f", 0.2035, 0.3969, 0.5605], ["H", "8f", 0.207, 0.0682, 0.0674], ["H", "8f", 0.249, 0.0472, 0.7174], ["Si", "8f", 0.1288, 0.1655, 0.639], ["C", "8f", 0.1147, 0.2699, 0.8068], ["C", "8f", 0.1519, 0.3397, 0.5178], ["C", "8f", 0.1985, -0.0094, 0.6672], ["O", "8f", 0.0529, 0.0689, 0.5619]], "relaxed_in": "r²SCAN+rVV10", "starting_structure": "a measured one from the Crystallography Open Database"}, "values": {"conductivity_W_per_m_K": null}, "ground_state": {"method": "r²SCAN+rVV10", "program": "dft", "energy_above_hull_meV_per_atom": 81, "magnetic_order": "none"}, "notes_on_the_results": {"notes": ["The conductivity isn't settled, since the fitted force constants give imaginary phonons, among them one of 14i cm⁻¹ at the zone-boundary point q = (1, 0, 0) (in the Brillouin zone of C2/c), with 58% of its kinetic energy on C (27% on C3 and 22% on C1) and 28% on H, so the crystal may be unstable at 0 K in this method, though the error from the fit or the k-points can be as large in a soft mode.", "With the imaginary modes simply left out, phono3py gives 3.8 W/(m K) at 600 K, as a mean over directions, with principal values from 3.2 to 4.6. That is by relaxation times and tunnelling, and without four-phonon scattering. It may be far off, and counts as no value. In our test in DFT, five real crystals with modes of up to 110i cm⁻¹ came out at 0.3 to 1.9 times their measured conductivities.", "Its harmonic spectrum, by frozen waves, leaves it unsettled whether any mode is imaginary. The lowest came out at 16i cm⁻¹ at the zone-boundary point q = (1, 0, 0).", "The remaining notes are on the crystal's structure and ground state.", "Its volume ends 7% smaller than in the measured structure from which it began. The calculation leaves out thermal and zero-point expansion."]}, "run_times": {"this_property": ["Drawing of randomly displaced supercells: 17 s on 4 vCPUs (AMD EPYC).", "r²SCAN+rVV10 single point, 74 runs: from 9 s (204 atoms, 2 k-points) to 71 s (340 atoms, 4 k-points) on 16 vCPUs, summing to 32 min.", "r²SCAN DFPT permittivity and Born charges with their ground state (68 atoms, 15 k-points, further k-points of its own for the field's response): 47 s on 16 vCPUs (Intel Xeon).", "phono3py, harmonic phonons, after a fit of force constants to given forces (68 atoms, 90 q-points): 30 min on 32 vCPUs (AMD EPYC).", "phono3py, phonon Boltzmann transport by relaxation times with three-phonon scattering, after a fit of force constants to given forces (68 atoms, 90 q-points): 46 min on 32 vCPUs (Intel Xeon).", "Together these used 49 vCPU-hours."]}}